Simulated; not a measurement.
{"title": "H• breaking the last Si–Ge back bond of (*Ge)SiF₃, from the Si side, on Si₀.₅Ge₀.₅(100)-(2×1), with one F on each dimer atom (after 2 F₂), at site 4", "sort": "a radical's attack on the last back bond", "process": "chemical etching, by neutral molecules or atoms in a vacuum, with no ions, light or solvent", "equation": "(*Ge)SiF₃ + H(g) → *Ge• + SiHF₃(g)", "notation": "A star marks an atom that is bound to the rest of the solid, a dot a dangling bond, and (g) one molecule or atom in the gas.", "surface": "Si₀.₅Ge₀.₅(100)-(2×1), with one F on each dimer atom. It was made from the H-ended face, with F in place of each H. The surface had already been through (*Ge)₂(*GeF)SiF + F₂(g) → (*Ge)₂SiF₂ + *GeF₂. Then came (*Ge)₂SiF₂ + F₂(g) → (*Ge)SiF₃ + *GeF. Each earlier step gave the lowest such product that a search found, whatever its barrier.", "molecules": ["H, hydrogen atom"], "series": [{"series": "A radical breaks one of a surface atom's bonds (the surface: Si₀.₅Ge₀.₅(100)-(2×1), with one F on each dimer atom; the site: 4; the bond: to *Ge (a back bond); the atom's end groups: F₃; the atom's bonds to the solid: 1; the atom that the radical attacks: the reacting one; the earlier steps: 2 × F₂)", "what_changes": "the etchant", "here": "H"}, {"series": "A radical breaks one of a surface atom's bonds (the etchant: H; the atom's end groups: F₃; the atom's bonds to the solid: 1; the atom that the radical attacks: the reacting one; the earlier steps: 2 × F₂; the kind of bond: one to the solid)", "what_changes": "the surface and its site", "here": "Si₀.₅Ge₀.₅(100)-(2×1), with one F on each dimer atom; site 4; (*Ge)SiF₃; bond to *Ge (a back bond)"}, {"series": "A radical breaks one of a surface atom's bonds (the etchant: H; the surface: Si₀.₅Ge₀.₅(100)-(2×1), with one F on each dimer atom; the site: 4; the atom's end groups at first: F; the atom that the radical attacks: the reacting one; the kind of bond: one to the solid; the earlier steps' gas: F₂)", "what_changes": "the number of earlier steps on that atom, and where an atom has unlike bonds the one that breaks", "here": "2, (*Ge)SiF₃, bond to *Ge (a back bond)"}, {"series": "A radical breaks one of a surface atom's bonds (the etchant: H; the surface: Si₀.₅Ge₀.₅(100)-(2×1), with one X on each dimer atom; the site: atom 53, (*Ge)SiX₃; the bond: to *Ge (a back bond); the atom's end groups: X₃; the atom's bonds to the solid: 1; the atom that the radical attacks: the reacting one; the earlier steps: 2 × X₂)", "what_changes": "the halogen X", "here": "F"}], "method": {"slab": "The slab was cut from the bulk crystal, with 7 atomic layers and an H-capped back. The lowest 2 layers and their H are held. For this record DFT relaxed all but the 32 held atoms of the slab's 84 (Ge₂₈Si₂₈H₁₆F₁₂), in a periodic cell of 11.07 by 11.07 Å at 90° (1.22 nm²) that is 27.5 Å high.", "dft": "Plane-wave PAW DFT, with a cutoff of 570 eV (around which the plane waves fade out), a 2×2 mesh of k-points shifted from Γ by 0.5 and 0.5 of a step, Gaussian smearing of 0.01 eV and a dipole correction. Each gas is one molecule in a box, at the same cutoff. Structures were converged on r²SCAN+rVV10's own forces, to 0.03 eV/Å unless a doubt says otherwise, by our optimiser, in which a learned potential only chooses the next point. Each energy is then a single point with a search for lower electronic states, magnetic ones included. The values in HSE06-D3(BJ), rev-vdW-DF2 and RPBE are such single points on r²SCAN+rVV10's structures, and not those methods' own minima or saddles. RPBE has no dispersion term, so can put a state that dispersion binds, as it does a large adsorbed molecule, far too high.", "search": "Paths were searched with the potential PET-MAD (PET-MAD-S 1.6, learned from r²SCAN without spin), with D3(BJ) added. From 1 choice of reacting atoms it relaxed 80 poses with the bonds half made, tried to climb from 1 of them to saddles, and drove the bonds from 26 other starts, and found 5 paths, repeats included. The lowest paths, if any, were then tried in DFT. A lower path, or another reaction altogether, may exist. Any barrier between the gas and the path's start wasn't searched for in DFT. Beside those counts, a second search from 21 new starts, with another learned potential, offered DFT two further paths. Paths that begin after some other reaction were refused. The lowest product was also sought by a second search, from new starts. Those searches gave DFT a path over a saddle, with its top at +0.51 eV from the reactants apart in r²SCAN+rVV10. In a further try DFT led the etchant to the bond along 5 open lines, which PET-MAD had helped to choose. On a line, one of the etchant's atoms was held near points 0.2 Å apart while the rest relaxed roughly, and was then let go. Saddles were sought freely from the humps of any line that ended as asked. Of 5 starts, 5 gave the step's new bonds with no other change, and none took the etchant to another atom or bond. The path that is given came from that try.", "clusters": "A value “on a cluster” is the slab's in HSE06-D3(BJ), plus the named method's less HSE06-D3(BJ)'s on H10F3Ge4Si, which is cut from each structure around the reacting atoms, with H on its 9 cut bonds. A gas is its own cluster. Those runs are the DFT code's, all-electron and scalar-relativistic, with the functionals in x2c-TZVPPall with added diffuse functions, and with no counterpoise correction. CCSD(T) is on restricted Hartree–Fock orbitals, with a frozen core and frozen natural orbitals, in x2c-TZVPPall, and MP2 adds the step to x2c-QZVPPall with diffuse functions, without extrapolating. Whatever the cluster leaves out, such as most of a molecule's binding by dispersion, stays the hybrid's.", "zero_point_terms": "They are harmonic, from the vibrations of 9 atoms at and around the reacting bonds, with all the others held.", "warnings": "The optimiser's points go through the program's interface for dynamics, which can warn of a trajectory's energy whenever the search jumps to an unrelated structure. A real change of electronic state at a given structure shows against its single point, and is then listed as a doubt."}, "known_errors": ["For five abstractions of H from silanes and germane by H or Br atoms in the gas, whose measured activation energies are 0.03 to 0.22 eV, r²SCAN+rVV10 and HSE06-D3(BJ) gave no barrier, and CCSD(T) on r²SCAN+rVV10's paths was 67% too low, so all missed our mark. The highest step of one atom's removal didn't predict the measured activation energies of eight whole etches of Si and SiO₂, and missed our mark. Three of those, all by halogens or their atoms, had a stage for which no path to a stable product was found, and the other five were off by 0.8 eV on average (about 80%).", "In a random 44 steps with a whole barrier, a harder search from another seed moved that by a mean 0.04 eV (3%), and lowered no highest saddle by over 0.05 eV, but in two it found only a barrier 0.3 or 0.5 eV (5 or 48%) higher. Of eight with a partial or stray path, it lowered one by 1.05 eV (75% of those barriers' mean). Of 11 with no barrier, it gave a saddle in one. ", "Energies are electronic ones, extrapolated to no smearing, with no zero-point, thermal or entropy terms and no spin–orbit coupling. They hold for this slab and coverage, and the slab's size wasn't varied for this case.", "A surface that earlier steps prepared may not be in its lowest form. ", "The earlier steps leave the group in a pit, where its neighbours' new atoms can press on it, and its leaving relieves that strain. "], "doubts": ["Semilocal DFT spreads an unpaired electron too widely, which usually lowers a radical's barriers, and can remove them.", "The alloy is one random arrangement, with each layer half Ge and every dimer Si–Ge, whereas Ge gathers at a real face.", "Some of these results are doubtful; see the notes after them."], "reacting_bonds": {"mechanism_searched": "The radical binds to the reacting Si atom, and the bond parts. An attack on the bond's other atom is another step.", "site_and_mechanism": "directly", "bonds_to_form": ["Si53–H85"], "bonds_to_break": ["Si53–Ge46"]}, "outcome": "No barrier was found along this path. DFT followed it to the reacted state. It starts 0.04 eV below the reactants apart, with the gas's nearest atom 2.7 Å from one of the surface's. The etchant was led in along one line, and was let go 1.8 Å from the atom at which it was aimed. From any point to a later one the energy rose by no more than 0.01 eV. The gas can also stay whole, as the adsorbed complex, and the barrier from that is unknown. The step's largest rise is from the path's end to the products apart. A free etchant may well be drawn to another atom first.", "values": [{"quantity": "barrier from the path's start to its end", "definition": "No saddle was found, in r²SCAN+rVV10. The other methods didn't test that.", "eV": {"r²SCAN+rVV10": 0.0}}, {"quantity": "largest rise", "definition": "Each method's own largest rise from one state to a later one, between the reactants and the products, among the states that it calculated. In r²SCAN+rVV10 it's from the path's end to the products apart.", "eV": {"r²SCAN+rVV10": 0.61, "CCSD(T) on a cluster": null, "HSE06-D3(BJ)": 0.53, "rev-vdW-DF2": 0.46, "RPBE": 0.0, "ωB97M-V on a cluster": null}, "agreement": "The slab's 3 methods with dispersion span 0.15 eV, or 25% of r²SCAN+rVV10's value.", "zero_point_term_to_add_eV": {"r²SCAN+rVV10": -0.02}}, {"quantity": "adsorption energy", "definition": "The energy of the adsorbed complex less that of the reactants apart. It's negative where the gas binds, before it reacts. Only places near the reacting sites were searched.", "eV": {"r²SCAN+rVV10": -0.06, "CCSD(T) on a cluster": -0.02, "HSE06-D3(BJ)": -0.03, "rev-vdW-DF2": -0.06, "RPBE": 0.08, "ωB97M-V on a cluster": 0.0}, "agreement": "The slab's 3 methods with dispersion agree on the sign, and span 0.03 eV. RPBE, without dispersion, has the opposite sign to r²SCAN+rVV10.", "zero_point_term_to_add_eV": {"r²SCAN+rVV10": 0.03}}, {"quantity": "reaction energy", "definition": "The energy of the products apart less that of the reactants apart. It's negative where the step releases energy. The surface after was relaxed from this path's end, and may not be in its lowest form.", "eV": {"r²SCAN+rVV10": -1.56, "CCSD(T) on a cluster": null, "HSE06-D3(BJ)": -1.59, "rev-vdW-DF2": -1.9, "RPBE": -2.61, "ωB97M-V on a cluster": null}, "agreement": "The slab's 3 methods with dispersion agree on the sign, and span 0.34 eV, or 22% of r²SCAN+rVV10's value. RPBE, without dispersion, has the same sign as r²SCAN+rVV10.", "zero_point_term_to_add_eV": {"r²SCAN+rVV10": 0.2}}, {"quantity": "reaction energy before anything leaves", "definition": "The energy of the path's end less that of the reactants apart.", "eV": {"r²SCAN+rVV10": -2.17, "CCSD(T) on a cluster": null, "HSE06-D3(BJ)": -2.12, "rev-vdW-DF2": -2.36, "RPBE": -2.4, "ωB97M-V on a cluster": null}, "agreement": "The slab's 3 methods with dispersion agree on the sign, and span 0.24 eV, or 11% of r²SCAN+rVV10's value. RPBE, without dispersion, has the same sign as r²SCAN+rVV10.", "zero_point_term_to_add_eV": {"r²SCAN+rVV10": 0.22}}, {"quantity": "desorption energy of what leaves", "definition": "The energy of the products apart less that of the path's end. It includes the surface's relaxation afterwards, and no barrier to it was searched for.", "eV": {"r²SCAN+rVV10": 0.61, "CCSD(T) on a cluster": null, "HSE06-D3(BJ)": 0.53, "rev-vdW-DF2": 0.46, "RPBE": -0.21, "ωB97M-V on a cluster": null}, "agreement": "The slab's 3 methods with dispersion agree on the sign, and span 0.15 eV, or 25% of r²SCAN+rVV10's value. RPBE, without dispersion, has the opposite sign to r²SCAN+rVV10.", "zero_point_term_to_add_eV": {"r²SCAN+rVV10": -0.02}}], "notes": ["A separate search over sites and conformers found no product of this equation alone that lies more than 0.05 eV below this path's.", "CCSD(T) on a cluster gave no energy for the path's end and the surface after the step. A closed shell or a doublet on the cluster can't stand for the slab's spin.", "ωB97M-V on a cluster gave no energy for the path's end and the surface after the step. A closed shell or a doublet on the cluster can't stand for the slab's spin."], "states": {"about": "All of these are r²SCAN+rVV10's, unless a key names another method. An atom's number is its place in the cell, and a bonded neighbour is any atom within about 1.3 times the sum of the covalent radii, which at a saddle can be a mere contact. Energies count from the surface before the step, with any arriving gas far away. Stiff vibrations are the harmonic ones above 1300 cm⁻¹, of the atoms around the reacting bonds alone. Bader's charges are left out where their basins were doubtful, and on a slab with covalent bonds between like atoms, where their signs can mislead. Löwdin's are on another scale, and are too positive by the electrons that their orbitals miss, as their mean shows. Atoms' moments are Hirshfeld's. A slab's gap and edges are those of the whole thin slab at its k-points, surface states and underside included, so they aren't the material's own. Those points omit Γ, so they can overstate even the slab's gap, and serve only to compare states. Where a molecule has no bound empty level, its LUMO is a state of its box. The dipole is the whole cell's, and is positive where its positive end is on top.", "in_order": [{"state": "the surface before the step", "is": "a minimum", "lengths_Å": {"Si53–Ge46": 2.36}, "bonded_neighbours_Å": {"Ge46": "Si53 2.36, Ge54 2.43, Ge33 2.44, Ge38 2.45", "Si53": "F83 1.56, F81 1.59, F77 1.59, Ge46 2.36"}, "loewdin_charges_e": {"Ge46": -0.1, "Si53": 1.74, "mean of all atoms": 0.04}, "gap_eV": {"r²SCAN+rVV10": 1.58, "HSE06-D3(BJ)": 2.01}, "band_edges_from_the_vacuum_eV": {"r²SCAN+rVV10": {"highest_filled": -7.2, "lowest_empty": -5.62}, "HSE06-D3(BJ)": {"highest_filled": -7.56, "lowest_empty": -5.55}}, "dipole_e_Å": -1.47}, {"state": "the arriving gas", "is": "an atom of H", "bonded_neighbours_Å": {"H85": "none"}, "loewdin_charges_e": {"H85": 0.0, "mean of all atoms": 0.0}, "moments_muB": {"molecule": 1.0, "H85": 1.0}}, {"state": "the adsorbed complex", "is": "a minimum off the path, the lowest that was found with the gas whole, which may lie at another site", "energy_eV": -0.06, "lengths_Å": {"H85–F77": 2.73, "H85–F76": 2.82}, "bonded_neighbours_Å": {"F76": "Ge52 1.74", "F77": "Si53 1.60", "H85": "none"}, "loewdin_charges_e": {"F76": -0.45, "F77": -0.47, "H85": 0.01, "mean of all atoms": 0.04}, "moments_muB": {"cell": 1.0, "H85": 0.91}, "gap_eV": {"r²SCAN+rVV10": 1.59, "HSE06-D3(BJ)": 2.01}, "dipole_e_Å": -1.46}, {"state": "the path's start", "is": "no minimum, but the outer end of the line along which the etchant was led", "energy_eV": -0.04, "lengths_Å": {"Si53–H85": 3.97, "Si53–Ge46": 2.36}}, {"state": "the path's end", "is": "a minimum", "energy_eV": -2.17, "lengths_Å": {"Si53–H85": 1.45, "Si53–Ge46": 4.38}, "stiff_vibrations_per_cm": [2375], "bonded_neighbours_Å": {"Ge46": "Ge38 2.43, Ge54 2.44, Ge33 2.44", "Si53": "H85 1.45, F81 1.56, F77 1.58, F83 1.59", "H85": "Si53 1.45"}, "loewdin_charges_e": {"Ge46": 0.11, "Si53": 1.82, "H85": -0.11, "mean of all atoms": 0.04}, "moments_muB": {"cell": 1.0, "Ge46": 0.46}, "gap_eV": {"r²SCAN+rVV10": 0.73, "HSE06-D3(BJ)": 1.07}, "dipole_e_Å": -1.32}, {"state": "the surface after the step", "is": "a minimum", "bonded_neighbours_Å": {"Ge46": "Ge38 2.44, Ge54 2.44, Ge33 2.45"}, "loewdin_charges_e": {"Ge46": 0.11, "mean of all atoms": 0.04}, "moments_muB": {"cell": 1.0, "Ge46": 0.46}, "gap_eV": {"r²SCAN+rVV10": 0.72, "HSE06-D3(BJ)": 1.07}, "band_edges_from_the_vacuum_eV": {"r²SCAN+rVV10": {"highest_filled": -6.7, "lowest_empty": -5.98}, "HSE06-D3(BJ)": {"highest_filled": -6.96, "lowest_empty": -5.89}}, "dipole_e_Å": -1.41}, {"state": "the leaving gas", "is": "a molecule of SiHF₃", "lengths_Å": {"Si53–H85": 1.46}, "stiff_vibrations_per_cm": [2357], "bonded_neighbours_Å": {"Si53": "H85 1.46, F83 1.57, F81 1.57, F77 1.57", "H85": "Si53 1.46"}, "loewdin_charges_e": {"Si53": 1.88, "H85": -0.13, "mean of all atoms": 0.06}, "homo_lumo_gap_eV": {"r²SCAN+rVV10": 9.86, "HSE06-D3(BJ)": 10.46}}]}, "structures": {"about": "Positions in Å of the reacting groups and the atoms that hold them, with the vacuum along +z. The minima and saddles are r²SCAN+rVV10's. The slab is periodic in its plane, so two bonded atoms may be printed a cell apart.", "the path's start": "Ge33 2.80 5.53 12.56; Ge38 -0.04 8.22 12.50; Ge46 1.44 6.96 13.99; Si53 1.12 5.58 15.88; Ge54 2.34 8.95 15.07; F77 0.82 4.05 15.56; F81 2.62 5.53 16.41; F83 0.22 6.08 17.05; H85 0.22 8.27 18.66", "the path's end": "Ge33 2.73 5.50 12.60; Ge38 0.00 8.28 12.44; Ge46 1.33 6.95 13.98; Si53 0.41 4.13 17.21; Ge54 2.26 8.90 15.12; F77 1.59 4.99 16.60; F81 0.88 3.45 18.53; F83 0.08 3.00 16.14; H85 -0.76 4.97 17.45"}, "notes_on_the_results": {"doubts": ["The program warned of the electronic state or energy of the path's end (changed spin)."]}, "run_times": ["r²SCAN+rVV10 relaxation, with the learned potential PET-MAD choosing the steps, 20 runs (80 to 85 atoms): 41 to 2,385 s each on 16 vCPUs (AMD EPYC, Intel Xeon).", "r²SCAN+rVV10 single point, with a search for lower electronic states, 25 runs (80 to 85 atoms): 64 to 645 s each on 16 vCPUs (AMD EPYC, Intel Xeon).", "search for the lowest product with the learned potential PET-MAD and D3(BJ), 3 runs (82 to 85 atoms): 97 to 276 s each on 16 vCPUs (AMD EPYC, Intel Xeon).", "r²SCAN+rVV10 relaxation of a molecule in the DFT code, with the learned potential PET-MAD choosing the steps, 5 runs (1 to 5 atoms): 16 to 45 s each on 8 vCPUs (AMD EPYC, Intel Xeon).", "r²SCAN+rVV10 single point of a molecule in the DFT code, with a search for lower electronic states, 5 runs (1 to 5 atoms): 18 to 45 s each on 8 vCPUs (AMD EPYC, Intel Xeon).", "relaxations with the learned potential PET-MAD and D3(BJ) (84 atoms): 148 s on 8 vCPUs (Intel Xeon).", "search for the step's paths with the learned potential PET-MAD and D3(BJ) (85 atoms): 2,452 s on 16 vCPUs (Intel Xeon).", "starts for a second search with the learned potential PET-MAD and D3(BJ) (85 atoms): 117 s on 8 vCPUs (AMD EPYC).", "searches for saddles and their ends with a learned potential, and not DFT (85 atoms): 10 s on one shared H100.", "single points on a second search's paths with the learned potential PET-MAD and D3(BJ) (85 atoms): 70 s on 4 vCPUs (Intel Xeon).", "r²SCAN+rVV10 search for saddles and their ends in the DFT code, with the learned potential PET-MAD choosing the steps (85 atoms): 9,729 s on 16 vCPUs (AMD EPYC).", "first guesses at the step's saddles with the learned potential PET-MAD and D3(BJ) (85 atoms): 182 s on 16 vCPUs (AMD EPYC).", "relaxations with a learned potential, and not DFT (80 atoms): 6 s on one shared H100.", "checks of the proposed structures with the learned potential PET-MAD and D3(BJ) (85 atoms): 29 s on 8 vCPUs (Intel Xeon).", "rev-vdW-DF2 single point of a molecule in the DFT code, with a search for lower electronic states, 2 runs (1 to 5 atoms): 14 to 15 s each on 8 vCPUs (AMD EPYC).", "RPBE single point of a molecule in the DFT code, with a search for lower electronic states, 2 runs (1 to 5 atoms): 9 s each on 8 vCPUs (AMD EPYC).", "HSE06-D3(BJ) single point of a molecule in the DFT code, with a search for lower electronic states, 2 runs (1 to 5 atoms): 10 to 18 s each on 8 vCPUs (AMD EPYC).", "rev-vdW-DF2 single point, with a search for lower electronic states, 2 runs (84 atoms): 68 to 101 s each on 16 vCPUs (AMD EPYC).", "RPBE single point, with a search for lower electronic states, 2 runs (84 atoms): 77 to 82 s each on 16 vCPUs (AMD EPYC).", "HSE06-D3(BJ) single point, with a search for lower electronic states, 2 runs (84 atoms): 19 s each on one H200.", "rev-vdW-DF2 single points on 4 structures in the DFT code, with a search for lower electronic states (85 atoms): 433 s on 16 vCPUs (AMD EPYC).", "RPBE single points on 4 structures in the DFT code, with a search for lower electronic states (85 atoms): 673 s on 16 vCPUs (Intel Xeon).", "HSE06-D3(BJ) single points on 4 structures in the DFT code, with a search for lower electronic states (85 atoms): 2,042 s on 16 vCPUs (AMD EPYC).", "r²SCAN+rVV10 force constants by finite differences in the DFT code, 9 runs (80 to 85 atoms): 830 to 3,559 s each on 16 vCPUs (AMD EPYC, AMD EPYC 9755, Intel Xeon).", "r²SCAN+rVV10 force constants by finite differences in the DFT code, 2 runs (1 to 5 atoms): 32 to 77 s each on 8 vCPUs (AMD EPYC).", "search for open lines to the bond with the learned potential PET-MAD and D3(BJ) (85 atoms): 375 s on 16 vCPUs (AMD EPYC).", "r²SCAN+rVV10 search for a direct attack in the DFT code, with the learned potential PET-MAD choosing the steps, 5 runs (85 atoms): 1,272 to 8,716 s each on 16 vCPUs (AMD EPYC, Intel Xeon).", "rev-vdW-DF2 single points on 3 structures in the DFT code, with a search for lower electronic states (85 atoms): 469 s on 16 vCPUs (Intel Xeon).", "RPBE single points on 3 structures in the DFT code, with a search for lower electronic states (85 atoms): 624 s on 16 vCPUs (Intel Xeon).", "HSE06-D3(BJ) single points on 3 structures in the DFT code, with a search for lower electronic states (85 atoms): 2,403 s on 16 vCPUs (AMD EPYC).", "single points of a molecule or a capped cluster in HSE06-D3(BJ), ωB97M-V, r²SCAN+rVV10, in a triple-zeta basis, in the DFT code, 4 runs (1 to 18 atoms): 4 to 43 s each on 8 vCPUs (AMD EPYC, Intel Xeon).", "CCSD(T) of a molecule or a capped cluster in a triple-zeta basis, with MP2 in a quadruple-zeta one, in the DFT code, 2 runs (17 to 18 atoms): 86 to 163 s each on 32 vCPUs (AMD EPYC 9755, Intel Xeon).", "CCSD(T) of a molecule or a capped cluster in a triple-zeta basis, with MP2 in a quadruple-zeta one, in the DFT code, 2 runs (1 to 5 atoms): 3 to 11 s each on 8 vCPUs (AMD EPYC)."]}